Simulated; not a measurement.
{"formula": "MnFe2Ge3", "space_group": "Cmmm", "property": "vacancy", "of": {"defect": "Fe vacancy", "charge": 0}, "method": {"name": "r²SCAN supercell, relaxed in a fixed cell", "program": "dft", "known_error": "In 25 pure metals the vacancy's energy was 0.3 eV from the measured one on average and up to 1.1 eV off; no alloy or metallic compound was checked, and of magnetic compounds only two oxides, whose O vacancies were 0.3 and 0.9 eV too high."}, "notes": ["It is in an antiferromagnetic supercell of 48 atoms that repeats every 9.6 Å.", "In the compound the chemical potential of Fe is at most its element's, and wherever it is lower, the vacancy costs less by as much.", "The remaining notes are on the crystal's structure and ground state.", "r²SCAN puts the magnetic metals Cr, Fe and Co too low in energy beside many of their compounds, so one that has been made can seem unstable, most of all where that element is among its competing phases.", "r²SCAN can give a metal moments that are too large, or that the real one lacks, and can choose the wrong order."], "structure": {"cell": {"a": 4.949, "b": 8.704, "c": 4.101}, "sites": [["Mn", "2a", 0, 0, 0], ["Fe", "4e", 0.25, 0.25, 0], ["Ge", "2b", 0.5, 0, 0], ["Ge", "4j", 0, 0.1671, 0.5]], "relaxed_in": "r²SCAN", "starting_structure": "a calculated one from the Open Quantum Materials Database"}, "values": {"formation_energy_with_its_atom_put_in_its_element_eV": 1.06, "the_same_with_no_atom_moved_eV": 1.13, "element_as": "ferromagnetic bcc Fe (space group Im-3m)", "change_of_net_moment_muB": 1.6}, "ground_state": {"method": "r²SCAN", "program": "dft", "energy_above_hull_meV_per_atom": 54, "magnetic_order": "antiferromagnetic"}, "notes_on_the_results": {"notes": ["Relaxing moves the nearest atoms: 2 Fe by under 0.01 Å; 6 Ge by 0.05 Å inwards; 2 Mn by 0.03 Å inwards.", "A learned potential (PET-OMat) gave DFT its first guess, and found no other low minimum by pushing the atoms around this vacancy."]}, "run_times": {"this_property": ["The learned potential PET-OMat, relaxations of a supercell with a vacancy (47 atoms, 1 defect position): 30 s on 16 vCPUs (AMD EPYC).", "r²SCAN relaxation in a fixed cell, 2 runs (3×3×3 k-mesh, spin-polarised, 4 steps): 62 s (47 atoms) and 66 s (48 atoms) on 16 vCPUs (Intel Xeon).", "r²SCAN single point (12 atoms, 864 k-points, spin-polarised): 12 s on 16 vCPUs (AMD EPYC).", "r²SCAN single point (12 atoms, 108 k-points, spin-polarised): 15 s on 4 vCPUs (Intel Xeon 6975P-C).", "r²SCAN single point, 2 runs (47 atoms, spin-polarised): 46 s (3×3×3 k-mesh) and 5.0 min (6×6×6 k-mesh) on 16 vCPUs (Intel Xeon).", "Together these used 2.3 vCPU-hours.", "Its runs, timed or not, include those on the perfect crystal, but not any shared ones behind its element's energy."]}}